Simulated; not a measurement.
{"material": "monolayer WS₂ on Ni(100)", "family": "contacts to monolayer semiconductors", "design": {"channel": "WS2", "contact": "Ni", "face": "(100)"}, "system": "monolayer WS₂ on Ni(100)", "channel": "WS₂", "contact": "Ni", "contact_structure": "fcc", "contact_face": "(100)", "method": "One unstrained sheet on a slab of the contact, relaxed in r²SCAN+rVV10 by our DFT code, with 0.1 eV of Gaussian smearing, from a structure that the learned potential PET-MAD had chosen and relaxed. The free sheet's HSE06 band edges, with spin–orbit shifts from r²SCAN in VASP, are placed by the electrostatic potential at the sheet's innermost atoms. The values are the cells' weighted mean.", "check_against_measurements": {"summary": "Against published spectra of 18 monolayers on clean conductors (such as those of Bruix et al.), hole barriers were 0.20 eV off (root mean square, and 0.64 at worst), and the change from one channel to another 0.13 eV off, while three monolayer transistors' electron barriers (Xing et al. and Liu et al.) were 0.16 to 0.63 eV under the calculated ones. The change from one contact to another is much less sure: in those spectra it was 0.23 eV off, no better than predicting no change (0.20), and in devices, mostly of thicker flakes that were calculated as one sheet, it was 0.34 eV off against 0.42, a gain that rests on one laboratory's series, with only 5 of 14 large calculated changes measured at half their size or more. One more measured contact gave no result, as its relaxation didn't settle. A later comparison, with one spectrum each of MoSSe, WSSe, PtTe₂, phosphorene, arsenene and PbI₂ (such as that of Sakano et al.), was worse: their hole barriers were 0.38 eV off (0.73 for phosphorene), and a change of channel 0.41 eV, against 0.73 for predicting none. Beyond those, only the dichalcogenides of Mo and W, PtSe₂, InSe and GaSe were compared. The other properties, the metallic compounds and most of the other contacts weren't.", "properties": {"electron barrier": {"bar": "missed, with an error of 0.23 eV in a change of contact in spectra, against 0.20 for predicting no change, though it met the bar in devices and, over all the spectra, for a change of channel", "least_change_taken_as_resolved": "0.45 eV"}, "hole barrier": {"bar": "missed, with an error of 0.23 eV in a change of contact in spectra, against 0.20 for predicting no change, though it met the bar in devices and, over all the spectra, for a change of channel", "least_change_taken_as_resolved": "0.45 eV"}}, "failed": {"a barrier's change between two contacts, against spectra": "an error in a change of 0.23 eV, against a bar of 0.40 and 0.20 for predicting no change, though it beat that against devices"}}, "limits": "This is an ideal, clean and static contact to an undoped sheet, unlike a metal that is evaporated straight onto one. The free sheet's edges are moved rigidly, which leaves out the contact's screening of the gap and the mixing of their states. Barriers read from transistors can be far lower. Only Fe, Co and Ni have spin, and no charge density wave is looked for. The sheet can shift one thin slab's work function by up to about 0.3 eV.", "caution": "Some of these results are doubtful; see the notes after them.", "definitions": "The electron barrier is the sheet's conduction edge less the Fermi level, and the hole barrier the Fermi level less its valence edge. The spacing is between the two facing planes of atoms. The work of separation parts the two without letting either relax.", "free_sheet": {"lattice_A": [3.17, 3.17], "ionisation_energy_eV": 5.89, "electron_affinity_eV": 3.823}, "values": {"electron_barrier_eV": 0.848, "hole_barrier_eV": 1.219, "work_function_of_slab_underside_eV": 5.066, "vacuum_level_change_on_adding_sheet_eV": -0.434, "rigid_work_of_separation_J_per_m2": 1.495, "spacing_between_outer_planes_A": 2.03}, "cells": [{"contact_thickness": "5 planes", "contact_strains": [0.0141, -0.0181], "area_A2": 95.7, "weight": 0.5, "values": {"electron_barrier_eV": 0.842, "hole_barrier_eV": 1.225, "work_function_of_slab_underside_eV": 5.073, "vacuum_level_change_on_adding_sheet_eV": -0.451, "rigid_work_of_separation_J_per_m2": 1.479, "spacing_between_outer_planes_A": 2.032}, "largest_force_eV_per_A": 0.018, "structure_from_learned_potential": {"cell_A": [[0.0, 5.49, 0.0], [-17.433, -2.745, 0.0], [0.0, 0.0, 26.125]], "symbols": ["W", "S", "S", "W", "S", "S", "W", "S", "S", "W", "S", "S", "W", "S", "S", "W", "S", "S", "W", "S", "S", "W", "S", "S", "W", "S", "S", "W", "S", "S", "W", "S", "S", "Ni", "Ni", "Ni", "Ni", "Ni", "Ni", "Ni", "Ni", "Ni", "Ni", "Ni", "Ni", "Ni", "Ni", "Ni", "Ni", "Ni", "Ni", "Ni", "Ni", "Ni", "Ni", "Ni", "Ni", "Ni", "Ni", "Ni", "Ni", "Ni", "Ni", "Ni", "Ni", "Ni", "Ni", "Ni", "Ni", "Ni", "Ni", "Ni", "Ni", "Ni", "Ni", "Ni", "Ni", "Ni", "Ni", "Ni", "Ni", "Ni", "Ni", "Ni", "Ni", "Ni", "Ni", "Ni", "Ni", "Ni", "Ni", "Ni", "Ni", "Ni", "Ni", "Ni", "Ni", "Ni", "Ni", "Ni", "Ni", "Ni", "Ni", "Ni", "Ni", "Ni", "Ni", "Ni", "Ni", "Ni", "Ni", "Ni", "Ni"], "positions_A": [[-20.834, 2.76, 17.556], [-20.807, 4.599, 19.115], [-20.847, 4.582, 15.974], [-17.668, 2.747, 17.44], [-17.599, 4.577, 19.001], [-17.739, 4.583, 15.861], [-19.25, 5.498, 17.52], [-19.196, 7.337, 19.074], [-19.31, 7.315, 15.957], [-14.487, 2.751, 17.339], [-14.466, 4.583, 18.893], [-14.5, 4.558, 15.747], [-16.079, 5.49, 17.369], [-16.034, 7.315, 18.931], [-16.132, 7.319, 15.758], [-11.295, 2.792, 17.363], [-11.347, 4.609, 18.932], [-11.229, 4.659, 15.772], [-12.887, 5.524, 17.334], [-12.898, 7.346, 18.891], [-12.9, 7.353, 15.744], [-8.127, 2.797, 17.533], [-8.172, 4.636, 19.084], [-8.082, 4.614, 15.96], [-9.706, 5.544, 17.461], [-9.782, 7.377, 19.01], [-9.613, 7.376, 15.857], [-4.972, 2.782, 17.563], [-4.974, 4.609, 19.125], [-4.957, 4.62, 15.936], [-6.545, 5.533, 17.555], [-6.566, 7.366, 19.119], [-6.53, 7.374, 15.987], [-2.163, 4.476, 13.86], [-1.043, 2.228, 13.853], [0.031, 0.024, 13.876], [-4.369, 3.455, 13.895], [-3.274, 1.261, 13.886], [-6.542, 2.342, 13.886], [-5.438, 0.132, 13.892], [-9.821, 3.565, 13.814], [-8.774, 1.375, 13.863], [-7.661, -0.868, 13.867], [-11.986, 2.527, 13.837], [-10.908, 0.255, 13.838], [-14.141, 1.561, 13.822], [-13.098, -0.704, 13.872], [-16.323, 0.582, 13.866], [-15.253, -1.674, 13.81], [-1.633, 0.614, 12.145], [-0.543, 3.874, 12.131], [-16.88, -1.091, 12.125], [-3.806, -0.413, 12.153], [-2.72, 2.848, 12.152], [-5.999, 4.016, 12.159], [-4.906, 1.799, 12.158], [-9.26, -0.27, 12.122], [-8.165, 2.985, 12.135], [-7.086, 0.754, 12.158], [-11.453, -1.318, 12.124], [-10.363, 1.942, 12.126], [-13.617, 3.178, 12.106], [-12.527, 0.918, 12.116], [-15.792, 2.169, 12.124], [-14.708, -0.063, 12.116], [-1.09, 2.23, 10.404], [0.0, 0.0, 10.404], [-16.343, 0.515, 10.404], [-3.269, 1.201, 10.404], [-2.179, 4.46, 10.404], [-5.448, 0.172, 10.404], [-4.358, 3.431, 10.404], [-8.716, 1.372, 10.404], [-7.627, -0.858, 10.404], [-6.537, 2.402, 10.404], [-10.895, 0.343, 10.404], [-9.806, 3.603, 10.404], [-13.074, -0.686, 10.404], [-11.985, 2.573, 10.404], [-15.253, -1.716, 10.404], [-14.164, 1.544, 10.404], [-0.545, 3.86, 8.672], [-16.888, -1.115, 8.672], [-15.798, 2.144, 8.672], [-2.724, 2.831, 8.672], [-1.634, 0.6, 8.672], [-4.903, 1.801, 8.672], [-3.813, -0.429, 8.672], [-8.172, 3.002, 8.672], [-7.082, 0.772, 8.672], [-5.992, 4.032, 8.672], [-10.351, 1.973, 8.672], [-9.261, -0.257, 8.672], [-12.53, 0.944, 8.672], [-11.44, -1.287, 8.672], [-14.709, -0.086, 8.672], [-13.619, 3.174, 8.672], [0.0, 0.0, 7.0], [-16.343, 0.515, 7.0], [-15.253, -1.716, 7.0], [-2.179, 4.46, 7.0], [-1.09, 2.23, 7.0], [-4.358, 3.431, 7.0], [-3.269, 1.201, 7.0], [-7.627, -0.858, 7.0], [-6.537, 2.402, 7.0], [-5.448, 0.172, 7.0], [-9.806, 3.603, 7.0], [-8.716, 1.372, 7.0], [-11.985, 2.573, 7.0], [-10.895, 0.343, 7.0], [-14.164, 1.544, 7.0], [-13.074, -0.686, 7.0]]}, "structure_after_dft": {"cell_A": [[0.0, 5.49, 0.0], [-17.433, -2.745, 0.0], [0.0, 0.0, 26.125]], "symbols": ["W", "S", "S", "W", "S", "S", "W", "S", "S", "W", "S", "S", "W", "S", "S", "W", "S", "S", "W", "S", "S", "W", "S", "S", "W", "S", "S", "W", "S", "S", "W", "S", "S", "Ni", "Ni", "Ni", "Ni", "Ni", "Ni", "Ni", "Ni", "Ni", "Ni", "Ni", "Ni", "Ni", "Ni", "Ni", "Ni", "Ni", "Ni", "Ni", "Ni", "Ni", "Ni", "Ni", "Ni", "Ni", "Ni", "Ni", "Ni", "Ni", "Ni", "Ni", "Ni", "Ni", "Ni", "Ni", "Ni", "Ni", "Ni", "Ni", "Ni", "Ni", "Ni", "Ni", "Ni", "Ni", "Ni", "Ni", "Ni", "Ni", "Ni", "Ni", "Ni", "Ni", "Ni", "Ni", "Ni", "Ni", "Ni", "Ni", "Ni", "Ni", "Ni", "Ni", "Ni", "Ni", "Ni", "Ni", "Ni", "Ni", "Ni", "Ni", "Ni", "Ni", "Ni", "Ni", "Ni", "Ni", "Ni", "Ni", "Ni"], "positions_A": [[-20.845, 2.762, 17.622], [-20.816, 4.6, 19.176], [-20.856, 4.566, 16.023], [-17.68, 2.744, 17.472], [-17.599, 4.57, 19.038], [-17.78, 4.588, 15.902], [-19.264, 5.494, 17.576], [-19.195, 7.338, 19.12], [-19.338, 7.31, 16.0], [-14.495, 2.741, 17.354], [-14.462, 4.575, 18.9], [-14.518, 4.542, 15.756], [-16.092, 5.479, 17.393], [-16.035, 7.305, 18.95], [-16.151, 7.306, 15.768], [-11.281, 2.795, 17.379], [-11.358, 4.608, 18.947], [-11.21, 4.673, 15.766], [-12.887, 5.517, 17.34], [-12.896, 7.339, 18.895], [-12.892, 7.361, 15.756], [-8.129, 2.801, 17.581], [-8.183, 4.643, 19.126], [-8.067, 4.62, 15.994], [-9.705, 5.547, 17.494], [-9.793, 7.38, 19.043], [-9.584, 7.365, 15.885], [-4.974, 2.787, 17.618], [-4.988, 4.61, 19.188], [-4.965, 4.626, 15.998], [-6.546, 5.543, 17.606], [-6.575, 7.373, 19.169], [-6.528, 7.394, 16.025], [-2.146, 4.478, 13.903], [-1.033, 2.228, 13.877], [0.037, 0.017, 13.835], [-4.358, 3.459, 13.868], [-3.268, 1.265, 13.93], [-6.534, 2.346, 13.925], [-5.433, 0.139, 13.894], [-9.829, 3.581, 13.793], [-8.772, 1.386, 13.874], [-7.671, -0.866, 13.906], [-11.988, 2.523, 13.848], [-10.902, 0.275, 13.829], [-14.146, 1.564, 13.817], [-13.089, -0.702, 13.879], [-16.323, 0.574, 13.851], [-15.251, -1.671, 13.812], [-1.633, 0.61, 12.153], [-0.551, 3.869, 12.13], [-16.88, -1.087, 12.125], [-3.8, -0.405, 12.16], [-2.723, 2.85, 12.158], [-6.004, 4.011, 12.165], [-4.906, 1.794, 12.165], [-9.253, -0.268, 12.123], [-8.166, 2.995, 12.143], [-7.087, 0.756, 12.163], [-11.456, -1.32, 12.124], [-10.361, 1.942, 12.125], [-13.614, 3.179, 12.108], [-12.53, 0.916, 12.117], [-15.789, 2.175, 12.119], [-14.704, -0.059, 12.118], [-1.09, 2.23, 10.4], [0.0, 0.0, 10.4], [-16.343, 0.515, 10.4], [-3.269, 1.201, 10.4], [-2.179, 4.46, 10.4], [-5.448, 0.172, 10.4], [-4.358, 3.431, 10.4], [-8.716, 1.372, 10.4], [-7.627, -0.858, 10.4], [-6.537, 2.402, 10.4], [-10.895, 0.343, 10.4], [-9.806, 3.603, 10.4], [-13.074, -0.686, 10.4], [-11.985, 2.573, 10.4], [-15.253, -1.716, 10.4], [-14.164, 1.544, 10.4], [-0.545, 3.86, 8.641], [-16.888, -1.115, 8.641], [-15.798, 2.144, 8.641], [-2.724, 2.831, 8.641], [-1.634, 0.6, 8.641], [-4.903, 1.801, 8.641], [-3.813, -0.429, 8.641], [-8.172, 3.002, 8.641], [-7.082, 0.772, 8.641], [-5.992, 4.032, 8.641], [-10.351, 1.973, 8.641], [-9.261, -0.257, 8.641], [-12.53, 0.944, 8.641], [-11.44, -1.287, 8.641], [-14.709, -0.086, 8.641], [-13.619, 3.174, 8.641], [0.0, 0.0, 6.965], [-16.343, 0.515, 6.965], [-15.253, -1.716, 6.965], [-2.179, 4.46, 6.965], [-1.09, 2.23, 6.965], [-4.358, 3.431, 6.965], [-3.269, 1.201, 6.965], [-7.627, -0.858, 6.965], [-6.537, 2.402, 6.965], [-5.448, 0.172, 6.965], [-9.806, 3.603, 6.965], [-8.716, 1.372, 6.965], [-11.985, 2.573, 6.965], [-10.895, 0.343, 6.965], [-14.164, 1.544, 6.965], [-13.074, -0.686, 6.965]]}}, {"contact_thickness": "6 planes", "contact_strains": [0.0141, -0.0181], "area_A2": 95.7, "weight": 0.5, "values": {"electron_barrier_eV": 0.854, "hole_barrier_eV": 1.213, "work_function_of_slab_underside_eV": 5.059, "vacuum_level_change_on_adding_sheet_eV": -0.417, "rigid_work_of_separation_J_per_m2": 1.511, "spacing_between_outer_planes_A": 2.028}, "largest_force_eV_per_A": 0.014, "structure_from_learned_potential": {"cell_A": [[0.0, 5.49, 0.0], [-17.433, -2.745, 0.0], [0.0, 0.0, 27.856]], "symbols": ["W", "S", "S", "W", "S", "S", "W", "S", "S", "W", "S", "S", "W", "S", "S", "W", "S", "S", "W", "S", "S", "W", "S", "S", "W", "S", "S", "W", "S", "S", "W", "S", "S", "Ni", "Ni", "Ni", "Ni", "Ni", "Ni", "Ni", "Ni", "Ni", "Ni", "Ni", "Ni", "Ni", "Ni", "Ni", "Ni", "Ni", "Ni", "Ni", "Ni", "Ni", "Ni", "Ni", "Ni", "Ni", "Ni", "Ni", "Ni", "Ni", "Ni", "Ni", "Ni", "Ni", "Ni", "Ni", "Ni", "Ni", "Ni", "Ni", "Ni", "Ni", "Ni", "Ni", "Ni", "Ni", "Ni", "Ni", "Ni", "Ni", "Ni", "Ni", "Ni", "Ni", "Ni", "Ni", "Ni", "Ni", "Ni", "Ni", "Ni", "Ni", "Ni", "Ni", "Ni", "Ni", "Ni", "Ni", "Ni", "Ni", "Ni", "Ni", "Ni", "Ni", "Ni", "Ni", "Ni", "Ni", "Ni", "Ni", "Ni", "Ni", "Ni", "Ni", "Ni", "Ni", "Ni", "Ni", "Ni", "Ni", "Ni", "Ni", "Ni", "Ni", "Ni", "Ni", "Ni"], "positions_A": [[-25.367, 3.084, 19.069], [-25.346, 4.915, 20.623], [-25.38, 4.891, 17.477], [-22.176, 3.123, 19.096], [-22.229, 4.941, 20.665], [-22.106, 4.991, 17.504], [-23.767, 5.856, 19.064], [-23.78, 7.677, 20.622], [-23.78, 7.686, 17.474], [-19.008, 3.127, 19.266], [-19.053, 4.966, 20.817], [-18.964, 4.943, 17.693], [-20.586, 5.874, 19.195], [-20.663, 7.708, 20.743], [-20.496, 7.705, 17.592], [-15.854, 3.112, 19.294], [-15.855, 4.939, 20.856], [-15.839, 4.95, 17.666], [-17.426, 5.862, 19.286], [-17.446, 7.695, 20.851], [-17.412, 7.704, 17.718], [-12.698, 3.083, 19.25], [-12.643, 4.923, 20.803], [-12.759, 4.902, 17.687], [-14.282, 5.836, 19.287], [-14.255, 7.675, 20.846], [-14.297, 7.657, 17.706], [-9.527, 3.077, 19.098], [-9.482, 4.902, 20.66], [-9.579, 4.905, 17.487], [-11.116, 5.824, 19.168], [-11.047, 7.654, 20.73], [-11.187, 7.66, 17.588], [-2.237, 4.464, 15.594], [-1.123, 2.218, 15.596], [-0.003, -0.059, 15.617], [-4.371, 3.343, 15.568], [-3.285, 1.165, 15.543], [-6.561, 2.384, 15.598], [-5.45, 0.125, 15.564], [-9.785, 3.669, 15.595], [-8.714, 1.412, 15.54], [-7.603, -0.842, 15.553], [-11.938, 2.571, 15.583], [-10.864, 0.367, 15.61], [-14.169, 1.604, 15.616], [-13.057, -0.672, 15.589], [-16.333, 0.475, 15.623], [-15.263, -1.69, 15.625], [-1.628, 0.583, 13.866], [-0.548, 3.842, 13.889], [-16.894, -1.13, 13.889], [-3.825, -0.46, 13.857], [-2.722, 2.819, 13.852], [-5.99, 4.005, 13.846], [-4.916, 1.77, 13.854], [-9.255, -0.233, 13.855], [-8.171, 3.024, 13.846], [-7.08, 0.774, 13.835], [-11.436, -1.272, 13.862], [-10.342, 1.996, 13.857], [-13.615, 3.191, 13.883], [-12.526, 0.957, 13.876], [-15.8, 2.142, 13.888], [-14.7, -0.07, 13.884], [-1.09, 2.23, 12.134], [0.0, 0.0, 12.134], [-16.343, 0.515, 12.134], [-3.269, 1.201, 12.134], [-2.179, 4.46, 12.134], [-5.448, 0.172, 12.134], [-4.358, 3.431, 12.134], [-8.716, 1.372, 12.134], [-7.627, -0.858, 12.134], [-6.537, 2.402, 12.134], [-10.895, 0.343, 12.134], [-9.806, 3.603, 12.134], [-13.074, -0.686, 12.134], [-11.985, 2.573, 12.134], [-15.253, -1.716, 12.134], [-14.164, 1.544, 12.134], [-0.545, 3.86, 10.404], [-16.888, -1.115, 10.404], [-15.798, 2.144, 10.404], [-2.724, 2.831, 10.404], [-1.634, 0.6, 10.404], [-4.903, 1.801, 10.404], [-3.813, -0.429, 10.404], [-8.172, 3.002, 10.404], [-7.082, 0.772, 10.404], [-5.992, 4.032, 10.404], [-10.351, 1.973, 10.404], [-9.261, -0.257, 10.404], [-12.53, 0.944, 10.404], [-11.44, -1.287, 10.404], [-14.709, -0.086, 10.404], [-13.619, 3.174, 10.404], [0.0, 0.0, 8.672], [-16.343, 0.515, 8.672], [-15.253, -1.716, 8.672], [-2.179, 4.46, 8.672], [-1.09, 2.23, 8.672], [-4.358, 3.431, 8.672], [-3.269, 1.201, 8.672], [-7.627, -0.858, 8.672], [-6.537, 2.402, 8.672], [-5.448, 0.172, 8.672], [-9.806, 3.603, 8.672], [-8.716, 1.372, 8.672], [-11.985, 2.573, 8.672], [-10.895, 0.343, 8.672], [-14.164, 1.544, 8.672], [-13.074, -0.686, 8.672], [-16.888, -1.115, 7.0], [-15.798, 2.144, 7.0], [-14.709, -0.086, 7.0], [-1.634, 0.6, 7.0], [-0.545, 3.86, 7.0], [-3.813, -0.429, 7.0], [-2.724, 2.831, 7.0], [-7.082, 0.772, 7.0], [-5.992, 4.032, 7.0], [-4.903, 1.801, 7.0], [-9.261, -0.257, 7.0], [-8.172, 3.002, 7.0], [-11.44, -1.287, 7.0], [-10.351, 1.973, 7.0], [-13.619, 3.174, 7.0], [-12.53, 0.944, 7.0]]}, "structure_after_dft": {"cell_A": [[0.0, 5.49, 0.0], [-17.433, -2.745, 0.0], [0.0, 0.0, 27.856]], "symbols": ["W", "S", "S", "W", "S", "S", "W", "S", "S", "W", "S", "S", "W", "S", "S", "W", "S", "S", "W", "S", "S", "W", "S", "S", "W", "S", "S", "W", "S", "S", "W", "S", "S", "Ni", "Ni", "Ni", "Ni", "Ni", "Ni", "Ni", "Ni", "Ni", "Ni", "Ni", "Ni", "Ni", "Ni", "Ni", "Ni", "Ni", "Ni", "Ni", "Ni", "Ni", "Ni", "Ni", "Ni", "Ni", "Ni", "Ni", "Ni", "Ni", "Ni", "Ni", "Ni", "Ni", "Ni", "Ni", "Ni", "Ni", "Ni", "Ni", "Ni", "Ni", "Ni", "Ni", "Ni", "Ni", "Ni", "Ni", "Ni", "Ni", "Ni", "Ni", "Ni", "Ni", "Ni", "Ni", "Ni", "Ni", "Ni", "Ni", "Ni", "Ni", "Ni", "Ni", "Ni", "Ni", "Ni", "Ni", "Ni", "Ni", "Ni", "Ni", "Ni", "Ni", "Ni", "Ni", "Ni", "Ni", "Ni", "Ni", "Ni", "Ni", "Ni", "Ni", "Ni", "Ni", "Ni", "Ni", "Ni", "Ni", "Ni", "Ni", "Ni", "Ni", "Ni", "Ni", "Ni"], "positions_A": [[-25.377, 3.072, 19.083], [-25.344, 4.907, 20.628], [-25.398, 4.874, 17.485], [-22.163, 3.127, 19.111], [-22.24, 4.94, 20.679], [-22.087, 5.003, 17.495], [-23.767, 5.848, 19.069], [-23.778, 7.671, 20.625], [-23.772, 7.694, 17.486], [-19.011, 3.132, 19.311], [-19.063, 4.975, 20.855], [-18.952, 4.951, 17.724], [-20.588, 5.878, 19.226], [-20.674, 7.712, 20.775], [-20.468, 7.696, 17.619], [-15.856, 3.117, 19.343], [-15.869, 4.941, 20.913], [-15.846, 4.956, 17.719], [-17.428, 5.873, 19.332], [-17.456, 7.703, 20.897], [-17.412, 7.725, 17.752], [-12.714, 3.08, 19.301], [-12.644, 4.924, 20.845], [-12.788, 4.897, 17.725], [-14.296, 5.837, 19.346], [-14.264, 7.676, 20.901], [-14.307, 7.642, 17.749], [-9.542, 3.065, 19.119], [-9.485, 4.892, 20.677], [-9.598, 4.892, 17.494], [-11.13, 5.82, 19.197], [-11.049, 7.646, 20.763], [-11.228, 7.665, 17.626], [-2.236, 4.475, 15.606], [-1.131, 2.22, 15.635], [0.002, -0.056, 15.652], [-4.366, 3.366, 15.558], [-3.295, 1.182, 15.533], [-6.551, 2.384, 15.61], [-5.452, 0.121, 15.578], [-9.786, 3.658, 15.58], [-8.711, 1.417, 15.542], [-7.611, -0.84, 15.553], [-11.93, 2.571, 15.605], [-10.854, 0.36, 15.576], [-14.162, 1.608, 15.657], [-13.04, -0.67, 15.631], [-16.327, 0.483, 15.625], [-15.254, -1.685, 15.608], [-1.631, 0.594, 13.876], [-0.551, 3.844, 13.896], [-16.9, -1.135, 13.897], [-3.824, -0.457, 13.859], [-2.716, 2.821, 13.856], [-5.993, 4.005, 13.85], [-4.918, 1.77, 13.857], [-9.252, -0.229, 13.852], [-8.165, 3.027, 13.849], [-7.077, 0.776, 13.84], [-11.445, -1.276, 13.862], [-10.342, 1.999, 13.858], [-13.619, 3.193, 13.891], [-12.527, 0.952, 13.885], [-15.801, 2.138, 13.898], [-14.696, -0.064, 13.891], [-1.09, 2.23, 12.135], [0.0, 0.0, 12.135], [-16.343, 0.515, 12.135], [-3.269, 1.201, 12.135], [-2.179, 4.46, 12.135], [-5.448, 0.172, 12.135], [-4.358, 3.431, 12.135], [-8.716, 1.372, 12.135], [-7.627, -0.858, 12.135], [-6.537, 2.402, 12.135], [-10.895, 0.343, 12.135], [-9.806, 3.603, 12.135], [-13.074, -0.686, 12.135], [-11.985, 2.573, 12.135], [-15.253, -1.716, 12.135], [-14.164, 1.544, 12.135], [-0.545, 3.86, 10.397], [-16.888, -1.115, 10.397], [-15.798, 2.144, 10.397], [-2.724, 2.831, 10.397], [-1.634, 0.6, 10.397], [-4.903, 1.801, 10.397], [-3.813, -0.429, 10.397], [-8.172, 3.002, 10.397], [-7.082, 0.772, 10.397], [-5.992, 4.032, 10.397], [-10.351, 1.973, 10.397], [-9.261, -0.257, 10.397], [-12.53, 0.944, 10.397], [-11.44, -1.287, 10.397], [-14.709, -0.086, 10.397], [-13.619, 3.174, 10.397], [0.0, 0.0, 8.641], [-16.343, 0.515, 8.641], [-15.253, -1.716, 8.641], [-2.179, 4.46, 8.641], [-1.09, 2.23, 8.641], [-4.358, 3.431, 8.641], [-3.269, 1.201, 8.641], [-7.627, -0.858, 8.641], [-6.537, 2.402, 8.641], [-5.448, 0.172, 8.641], [-9.806, 3.603, 8.641], [-8.716, 1.372, 8.641], [-11.985, 2.573, 8.641], [-10.895, 0.343, 8.641], [-14.164, 1.544, 8.641], [-13.074, -0.686, 8.641], [-16.888, -1.115, 6.967], [-15.798, 2.144, 6.967], [-14.709, -0.086, 6.967], [-1.634, 0.6, 6.967], [-0.545, 3.86, 6.967], [-3.813, -0.429, 6.967], [-2.724, 2.831, 6.967], [-7.082, 0.772, 6.967], [-5.992, 4.032, 6.967], [-4.903, 1.801, 6.967], [-9.261, -0.257, 6.967], [-8.172, 3.002, 6.967], [-11.44, -1.287, 6.967], [-10.351, 1.973, 6.967], [-13.619, 3.174, 6.967], [-12.53, 0.944, 6.967]]}}], "notes_on_the_results": {"notes": ["the sheet is chemically bound, by over 1 J/m², so mixed states may lie in its gap, and the barriers only say where the free sheet's edges would lie"]}, "run_times": ["starting structure from the learned potential PET-MAD, 2 runs (113 to 129 atoms): 63 to 118 s each on 16 vCPUs (AMD EPYC, Intel Xeon).", "r²SCAN+rVV10 relaxation in our DFT code, 2 runs (113 to 129 atoms): 2,010 to 2,757 s each on 60 vCPUs (AMD EPYC).", "r²SCAN+rVV10 single point in our DFT code, 2 runs (113 to 129 atoms): 2,041 to 4,143 s each on 60 vCPUs (AMD EPYC).", "r²SCAN+rVV10 single points on the whole and its two parts in our DFT code, 2 runs (113 to 129 atoms): 1,875 to 3,777 s each on 60 vCPUs (AMD EPYC)."]}